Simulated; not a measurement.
{"formula": "KGaSnSe4", "space_group": "I222", "property": "the gap, split-off energies, and Rashba and valley splittings of an insulator", "method": {"name": "a study of the band edges with spin–orbit coupling, starting from the crystal as relaxed in r²SCAN+rVV10", "program": "dft", "settings": {"functional": "r2SCAN"}, "run_in": "r²SCAN with spin–orbit coupling", "as_run": ["The DFT code calculated the crystal again in r²SCAN with spin–orbit coupling, self-consistently and with no atom moved."], "in_general": "The DFT code finds the band edges self-consistently with spin–orbit coupling, on the ground state's structure. A Rashba or other linear coefficient is half the slope at which the spins' branches part, from where time reversal joins them. In r²SCAN, split-off energies lie typically 5% under the measurements in Carrier and Wei (arXiv:cond-mat/0403409). One giant Rashba splitting matches Sakano's photoemission (arXiv:1205.3005). The gaps are too narrow. The DFT code gives the levels and spins. Our own scripts take their differences and slopes, and take the crystal field out of a split-off energy by Hopfield's model.", "caveats": ["The real crystal is tetragonal, of the TlSe type, with Ga and Sn mixed on one site and half its K sites empty. This is an ordered model of it, in I222."]}, "notes": ["The DFT code calculated the crystal again in r²SCAN with spin–orbit coupling, self-consistently and with no atom moved."], "structure": {"cell": {"a": 6.434, "b": 8.118, "c": 8.126}, "sites": [["K", "2a", 0, 0, 0], ["Ga", "2c", 0, 0, 0.5], ["Sn", "2d", 0, 0.5, 0], ["Se", "8k", 0.2368, 0.1676, 0.662]], "relaxed_in": "r²SCAN+rVV10", "starting_structure": "a guess, made by ordering the partly filled sites of an entry of the Crystallography Open Database"}, "values": {"band_gap_with_spin–orbit_coupling_in_r²SCAN_in_eV": 2.01, "split-off_energy_of_the_valence_edge_in_r²SCAN_in_eV": null, "spin_splitting_at_the_valence_edge_in_r²SCAN_in_meV": 1, "linear_coefficient_of_the_valence_edge's_spin_splitting_in_r²SCAN_in_eV_Å": 0.04, "share_of_Rashba's_pattern_in_the_valence_edge's_spins_in_r²SCAN_in_%": 0, "share_of_the_valence_edge's_spins_on_one_axis_in_r²SCAN_in_%": null, "overall_share_of_the_valence_edge's_spins_on_one_axis_in_r²SCAN_in_%": null, "split-off_energy_of_the_conduction_edge_in_r²SCAN_in_eV": null, "spin_splitting_at_the_conduction_edge_in_r²SCAN_in_meV": 0, "linear_coefficient_of_the_conduction_edge's_spin_splitting_in_r²SCAN_in_eV_Å": 0.02, "share_of_Rashba's_pattern_in_the_conduction_edge's_spins_in_r²SCAN_in_%": 0, "share_of_the_conduction_edge's_spins_on_one_axis_in_r²SCAN_in_%": null, "overall_share_of_the_conduction_edge's_spins_on_one_axis_in_r²SCAN_in_%": null, "valley_splitting_of_the_valence_edge_in_r²SCAN_in_meV": 0}, "notes_on_the_results": {"notes": ["Band gap with the coupling: 2.01 eV, direct, at the zone-boundary point k = (0, 0, 1), against 2.00 eV without it. Here k is in the reciprocal axes of the conventional cell.", "Without the coupling, neither edge is a threefold level that lies clear of the other bands, so no split-off energy is given.", "Spins at the valence edge: the band's two branches lie 1.3 meV apart. The edge lies 0.016 Å⁻¹ from the zone-boundary point k = (0, 0, 1), where time reversal makes them meet, and under 1 meV higher than the band there. Near that point they have no splitting that is linear in k, or one with a coefficient under 0.05 eV Å.", "Spins at the conduction edge: the band's two branches lie within 1 meV of each other. Near the zone-boundary point k = (0, 0, 1) they have no splitting that is linear in k, or one with a coefficient under 0.05 eV Å."]}, "run_times": {"this_calculation": ["r²SCAN single point, 2 runs (7 atoms): 6 s (45 k-points) and 10 s (192 k-points) on 4 vCPUs (AMD EPYC).", "r²SCAN single point with band energies, 2 runs (7 atoms, 45 k-points): 6 s (bands at 14 k-points) and 10 s (bands at 51 k-points) on 4 vCPUs (AMD EPYC).", "r²SCAN+SOC single point with band energies (7 atoms, 45 k-points, with a search for the band edges over many further k-points): 17 s on 16 vCPUs (AMD EPYC).", "Together these used 6.7 vCPU-minutes."]}}